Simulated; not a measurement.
{"formula": "Cs2Pb(SeO3)2", "space_group": "R-3m", "property": "orbital make-up of the electronic states", "method": {"name": "r²SCAN, with Löwdin's projections of the states", "program": "our DFT code", "known_error": "In our tests on 61 crystals, our DFT code and VASP agreed within 0.05 eV on a centre and 1 point on a share nine times in ten, but another choice of orbitals often changes a share by 10 to 60% of itself, and typically moves a centre by 0.1 eV, or by 0.3 for an early metal's d and 0.7 for a metal's p."}, "notes": ["Our DFT code projects the states on free atoms' orbitals, made orthogonal by Löwdin's method, and our own script averages over energy, so counts and shares are approximate.", "A shell's centre is the mean energy of the middle 80% of its filled states, over all its element's atoms, and its marks are the means around their 10% and 90% points. Its count includes its share of the bonds, so a formally empty shell has one too.", "What a shell has below the lowest energy that is counted, as in the 2s bands of N, O and F, is left out, so its count can be short.", "Energies are from the valence-band top, and states are counted down to −12 eV, or −17 for Cs 5p and Pb 6s. A shell may have gaps between its marks, so its centre is a mean and needn't be a level. Weight in a distant band can pull a mark far out, and the centre too.", "The shares of the highest filled and the lowest empty state are means over any states that are degenerate with them. Those within 0.3 eV can differ, since a flatter band nearby can outweigh that state.", "The rest of the states lies in shells that aren't named, such as most elements' outer s, or in no orbital, as between the atoms. Most metals' empty p shells aren't projected on, so their neighbours' counts and shares take in part of that weight.", "The empty d shell of Cs isn't projected on, so the other atoms' shares take in part of that weight.", "These states are calculated without spin–orbit coupling, which would split Cs 5p, Pb 6p and Se 4p.", "The remaining notes are on the crystal's structure and ground state.", "The gap in r²SCAN is typically 20 to 30% too narrow, by our tests.", "With spin–orbit coupling a gap in r²SCAN is usually too narrow, so it needn't be nearer the real one than the gap without."], "values": {"filled_shells": {"Cs 5p": {"electrons_per_atom": 6.0, "centre_eV": -7.12, "lower_mark_eV": -7.6, "upper_mark_eV": -6.3}, "Pb 6s": {"electrons_per_atom": 1.9, "centre_eV": -5.62, "lower_mark_eV": -7.6, "upper_mark_eV": -0.2}, "Pb 6p": {"electrons_per_atom": 0.9, "centre_eV": -3.56, "lower_mark_eV": -6.5, "upper_mark_eV": -1.9}, "Se 4p": {"electrons_per_atom": 2.2, "centre_eV": -4.89, "lower_mark_eV": -6.8, "upper_mark_eV": -1.5}, "O 2p": {"electrons_per_atom": 4.9, "centre_eV": -2.66, "lower_mark_eV": -6.1, "upper_mark_eV": -0.8}}, "shares_within_0.3_eV_of_the_valence_band_top_percent": {"O 2p": 76, "Pb 6s": 17, "Se 4p": 1, "the rest": 6}, "shares_within_0.3_eV_of_the_conduction_band_bottom_percent": {"Pb 6p": 44, "Se 4p": 16, "O 2p": 8, "the rest": 32}, "shares_of_the_highest_filled_state_percent": {"O 2p": 75, "Pb 6s": 23, "the rest": 2}, "shares_of_the_lowest_empty_state_percent": {"Pb 6p": 45, "Se 4p": 15, "O 2p": 5, "the rest": 35}}, "structure": {"cell": {"a": 6.082, "c": 21.251}, "sites": [["Cs", "6c", 0, 0, 0.1995], ["Pb", "3a", 0, 0, 0], ["Se", "6c", 0, 0, 0.3781], ["O", "18h", 0.1468, 0.8532, 0.5885]], "relaxed_in": "r²SCAN", "starting_structure": "a calculated one, made by putting other elements into a structure from the Materials Project or the Crystallography Open Database and relaxing it with the learned potential PET-OMat"}, "ground_state": {"method": "r²SCAN", "program": "our DFT code", "energy_above_hull_meV_per_atom": 0, "magnetic_order": "none"}, "notes_on_the_results": {"notes": ["The highest energy at which Cs 5p holds most of the states is −6.50 eV, and the next band begins 0.65 eV above that."]}, "run_times": {"this_property": ["Our DFT code, r²SCAN single point with density of states (11 atoms, 5×5×5 k-mesh, 11×11×11 k-mesh for the density of states): 10 s on 16 vCPUs (AMD EPYC)."]}}